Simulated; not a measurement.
{"formula": "Mn6Co5Ge", "space_group": "Cmmm", "property": "magnetic moments under pressure", "method": {"name": "r²SCAN, from cells of slightly less and more volume with the shape and atoms relaxed, at 0 K", "program": "dft", "known_error": "In our tests of r²SCAN on three strongly magnetic metals, the net moment's fall with pressure was within 12% of the measured one in two of them, but three times too small in YFe₂, and in 29 crystals whose d ln m/d ln V was 1 or more, another meta-GGA found no magnetic order in half, and typically differed by a factor of two in the rest."}, "notes": ["r²SCAN can give V, Cr or Mn moments that are too large, or that the real metal lacks, and may then make it far too soft. In one test, on ten metals in which a third or more of the atoms were of those elements and had at least 1 μB, three bulk moduli were 24 to 43% below the measured ones, and the rest within 18%.", "The remaining notes are on the crystal's structure and ground state.", "r²SCAN puts the magnetic metals Cr, Fe and Co too low in energy beside many of their compounds, so one that has been made can seem unstable, most of all where that element is among its competing phases.", "r²SCAN can give a metal moments that are too large, or that the real one lacks, and can choose the wrong order.", "r²SCAN's large moments on Mn made several metals' volumes over 5% too large in our tests."], "caution": "Some of these results are doubtful; see the notes after them.", "values": {"log_moment_slope_with_log_volume": 1.07, "hydrostatic_bulk_modulus_GPa": 108}, "structure": {"cell": {"a": 4.089, "b": 12.277, "c": 5.793}, "sites": [["Mn", "4k", 0, 0, 0.2383], ["Mn", "8n", 0, 0.3287, 0.245], ["Co", "2b", 0.5, 0, 0], ["Co", "4i", 0, 0.1653, 0], ["Co", "4j", 0, 0.1653, 0.5], ["Ge", "2c", 0.5, 0, 0.5]], "relaxed_in": "r²SCAN", "starting_structure": "a calculated one from the Alexandria database"}, "ground_state": {"method": "r²SCAN", "program": "dft", "energy_above_hull_meV_per_atom": 43, "magnetic_order": "ferromagnetic"}, "notes_on_the_results": {"notes": ["With 2% less and more volume (steps of 0.02 in ln V), and the shape and atoms relaxed, in the same magnetic order, the pressure changes by +2.41 and −1.92 GPa, which is a bulk modulus of 108 GPa. Each 1% of volume changes a by 0.30%, b by 0.28% and c by 0.42%.", "The integral of the spin density's size, which is 2.42 μB per atom, changes by −2.09% when squeezed and by +2.19% when stretched, so d ln m/d ln V is 1.07. The net moment changes by −0.594 and +0.630 μB per formula unit.", "Its elastic constants give a hydrostatic bulk modulus of 103 GPa instead, so the modulus and any slopes are rough."]}, "run_times": {"this_property": ["r²SCAN relaxation in a fixed cell, 8 runs (12 atoms, 576 k-points, spin-polarised): from 36 s (3 steps) to 60 s (4 steps) on 16 vCPUs, summing to 5.8 min."]}}